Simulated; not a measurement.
{"formula": "MgV2O2F6", "space_group": "P1", "property": "effective masses", "method": {"name": "r²SCAN+U without spin–orbit coupling or phonons, as the bare bands' conductivity masses, averaged over each edge's carriers at 300 K", "program": "The DFT code and BoltzTraP2 26.3.1"}, "notes": ["A carrier's mass is the harmonic mean over directions.", "The distance to the next band is the least at one k-point, among the states within 0.1 eV of the edge.", "A density-of-states mass is that of one band with both spins which would hold as many carriers.", "The moments are held in their order, which a real crystal may have lost at 300 K. Another order, even of nearly the same energy, can halve or double a heavy mass.", "Values are capped at 50 mₑ. A heavier mass is only rough, and the interpolation's noise can make it far too light.", "These masses can depend strongly on the U, and with the same U two codes differed by a quarter in one of our tests. Real carriers in such a crystal may hop as small polarons, which are left out.", "Coordinates of k are in the reciprocal axes of the conventional cell.", "The remaining notes are on the crystal's structure and ground state.", "In our tests on five chlorides and bromides, the gap in r²SCAN with a U was up to 1.5 eV too narrow. We have tested no fluoride, whose gap may be several eV too narrow.", "r²SCAN+U can choose the wrong magnetic order, or give one to a crystal that really has none.", "A U can give moments to a compound with one d electron that really has none, as it does the metal SrVO₃, and VO₂, whose ions really pair."], "caution": "Some of these results are doubtful; see the notes after them.", "values": {"electron_mass_mₑ": 3.6, "electron_masses_by_direction_mₑ": {"along a": 1.2, "at 19° from [01−1]": "over 50", "at 24° from c": "over 50"}, "electron_density_of_states_mass_mₑ": 7.3, "effective_density_of_conduction_states_at_300_K_per_cm3": 5e+20, "conduction_bottom_at": "zone-boundary point k = (0, 0.5, 0)", "distance_to_the_next_conduction_band_of_its_spin_eV": 0.63, "distance_to_the_conduction_bottom_of_the_other_spin_eV": 0.83, "hole_mass_mₑ": "over 50", "hole_masses_by_direction_mₑ": {"at 9° from [11−1]": 28, "at 12° from [1−10]": "over 50", "at 23° from [111]": "over 50"}, "hole_density_of_states_mass_mₑ": 19, "effective_density_of_valence_states_at_300_K_per_cm3": 2.1e+21, "valence_top_at": "zone-boundary point k = (0, 0.5, 0)", "distance_to_the_next_valence_band_of_its_spin_eV": 0.3, "distance_to_the_valence_top_of_the_other_spin_eV": 2.01}, "structure": {"cell": {"a": 5.144, "b": 5.974, "c": 5.42, "alpha": 83, "beta": 102.75, "gamma": 96.18}, "sites": [["Mg", "1a", 0, 0, 0], ["V", "1a", 0.4757, 0.2135, 0.5663], ["V", "1a", 0.9593, 0.5205, 0.2476], ["O", "1a", 0.2358, 0.4653, 0.4477], ["O", "1a", 0.715, 0.3664, 0.4491], ["F", "1a", 0.0847, 0.691, 0.9728], ["F", "1a", 0.2774, 0.1528, 0.8234], ["F", "1a", 0.2806, 1.0461, 0.3174], ["F", "1a", 0.6817, 0.9726, 0.7245], ["F", "1a", 0.8507, 0.289, 0.03], ["F", "1a", 0.8203, 0.7934, 0.2534]], "relaxed_in": "r²SCAN+U (U = 1 eV on V)", "starting_structure": "a calculated one from the Materials Project"}, "ground_state": {"method": "r²SCAN+U", "program": "dft", "energy_above_hull_meV_per_atom": 102, "magnetic_order": "ferromagnetic", "kind_of_order_is_decided_in_this_method": false}, "notes_on_the_results": {"notes": ["Electrons, whose edge lies at the zone-boundary point k = (0, 0.5, 0): 1.22 mₑ along a, 120 at 19° from [01−1] and 610 at 24° from c, with a harmonic mean of 3.63. Their density-of-states mass, that of one band with both spins which would hold as many carriers as all their valleys do, is 7.30 mₑ. At the edge's own wavevector, the next band of its spin lies 0.77 eV higher. Among the states within 0.1 eV of the edge, that vertical distance falls to about 0.63 eV. The other spin's edge lies about 0.83 eV higher.", "Holes, whose edge lies at the zone-boundary point k = (0, 0.5, 0): 28.1 mₑ at 9° from [11−1], 97 at 12° from [1−10] and 310 at 23° from [111], with a harmonic mean of 61. Their density-of-states mass, that of one band with both spins which would hold as many carriers as all their valleys do, is 19.0 mₑ. At the edge's own wavevector, the next band of its spin lies 0.37 eV lower. Among the states within 0.1 eV of the edge, that vertical distance falls to about 0.30 eV. The other spin's edge lies about 2.01 eV lower.", "The gap of these bands, 1.51 eV, is well under HSE06's, 3.13, but HSE06 can overstate the gaps of such compounds, so either may be the nearer.", "The remaining notes are on the crystal's structure and ground state.", "The crystal's relaxation moved far from the starting structure.", "Another structure of this formula, one from the Materials Project in space group P1 too but with its atoms arranged differently, lies 39 meV per atom below the crystal.", "The magnetic order is undecided, since the lowest states are too close to rank with confidence."], "on_the_method": {"known_error": "We have no test on magnets or on bands as narrow as its electrons' and holes', whose masses depend strongly on the functional and the U, and whose real carriers often hop as small polarons."}}, "run_times": {"this_property": ["r²SCAN+U single point with band energies, 6 runs (11 atoms, 384 k-points, spin-polarised): from 29 s (bands at 181 k-points) to 1.9 min (bands at 320 k-points) on 16 vCPUs, summing to 6.0 min.", "BoltzTraP2, band interpolation and Boltzmann transport (11 atoms, 3 bands, 588 irreducible k-points): 10 s on 4 vCPUs (Intel Xeon).", "Together these used 96 vCPU-minutes."]}}